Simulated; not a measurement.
{"formula": "GdV2Al20", "space_group": "Fd-3m", "property": "surface energy and work function", "of": {"face": "(1 0 0)", "terminations": ["Gd (out of GdAl4), with 4 Al at 0.95 Å beneath it as cut", "2 Al, with 4 Al (out of GdAl4) at 0.71 Å and 2 Al at 1.42 Å beneath it as cut"]}, "method": {"name": "r²SCAN on a slab", "program": "dft", "known_error": "In our r²SCAN tests on four faces of Fe and Ni, work functions were 0.25 to 1.0 eV too low, and Fe's mean surface energy matched measurement; other magnets' are untested."}, "notes": ["The slab was started in the crystal's magnetic order, and no other was tried at the face.", "The surface stress is rough: in our test on one face of a metal, it went from 0.8 to 1.9 N/m with the mesh and the thickness.", "The moments are sizes, for each element's outermost atoms, however deep those lie. Each is within a sphere whose radius is about 0.4 of its atom's shortest bond, so a change in that bond at the face changes the value by that alone.", "The cut isn't flat, but goes round some atoms.", "The slab's two sides differ, so its energy and stress are their means, and any pair of numbers is in the order of the terminations.", "The slab is bare and stoichiometric. A learned potential (PET-OMat, with Tb for Gd) chose its cut and starting positions, from which r²SCAN relaxed it, with its middle held. A reconstruction may have been missed, and no other thickness was tried.", "The remaining notes are on the crystal's structure and ground state.", "r²SCAN can choose the wrong magnetic order in a metal."], "caution": "The crystal's structure or ground state is in some doubt; see the notes after the results.", "structure": {"origin_choice": 2, "cell": {"a": 14.405}, "sites": [["Gd", "8a", 0.125, 0.125, 0.125], ["V", "16d", 0.5, 0.5, 0.5], ["Al", "16c", 0, 0, 0], ["Al", "48f", 0.4869, 0.125, 0.125], ["Al", "96g", 0.0588, 0.0588, 0.3257]], "relaxed_in": "r²SCAN", "starting_structure": "a calculated one from the Open Quantum Materials Database", "slab": {"atoms": 92, "thickness_A": 14.4, "surface_cell": {"a": 10.19, "b": 10.19, "gamma": 90.0}}}, "values": {"mean_surface_energy_J_per_m2": 1.23, "work_function_eV": [3.76, 4.56], "mean_tensile_surface_stress_averaged_over_directions_N_per_m": 2.5, "outer_atoms_move_out_from_slab_middle_A": [{"Gd": -0.26}, {"Al": 0.03}], "moment_within_spheres_of_topmost_atoms_μB": [{"Gd": 7.18}, {"Gd": 7.08}], "their_moment_within_spheres_in_the_crystal_μB": [{"Gd": 7.06}, {"Gd": 7.06}]}, "ground_state": {"method": "r²SCAN", "program": "dft", "energy_above_hull_meV_per_atom": 0, "magnetic_order": "antiferromagnetic", "kind_of_order_is_decided_in_this_method": false}, "notes_on_the_results": {"notes": ["The cut breaks 36.6 Al–Al (2.68 to 3.08 Å), 9.6 Gd–Al (3.12 to 3.19 Å) and 5.8 V–Al (2.55 to 2.78 Å) bonds per nm², for the two new faces together.", "Another cut of this face gives 1.2 J/m², as the mean of its two sides.", "The remaining notes are on the crystal's structure and ground state.", "The magnetic order is undecided, since the lowest states are too close to rank with confidence."]}, "run_times": {"this_property": ["The learned potential PET-OMat, first guess at the structure, which DFT may not use (92 atoms): 11 s on 4 vCPUs (AMD EPYC).", "The learned potential PET-OMat, screening and relaxations of candidate slabs, 5 runs: from 8 s (at most 96 atoms) to 4.4 min (at most 200 atoms, 4 faces) on 16 vCPUs, summing to 9.5 min.", "r²SCAN relaxation in a fixed cell, 5 runs (184 atoms, 12 k-points, spin-polarised, cell with vacuum): from 9.7 min to 15 min (both of those: 5 steps) on 32 vCPUs (Intel Xeon), summing to 65 min.", "r²SCAN relaxation in a fixed cell, 2 runs (92 atoms, 16 k-points, spin-polarised, cell with vacuum, 5 steps): 4.3 to 5.8 min each on 16 vCPUs.", "r²SCAN single point, 5 runs (184 atoms, 24 k-points, spin-polarised, cell with vacuum): 11 to 20 min each on 32 vCPUs (Intel Xeon), summing to 76 min.", "r²SCAN single point, 5 runs (92 atoms, spin-polarised): from 2.8 min (180 k-points) to 11 min (36 k-points, cell with vacuum) on 16 vCPUs, summing to 30 min.", "Together these used 89 vCPU-hours.", "These runs were for 7 cuts of its faces together."]}}